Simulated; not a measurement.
{"formula": "KScCr2O8", "space_group": "P-3m1", "property": "refractive index and optical absorption", "method": {"name": "r²SCAN by independent particles, moved to HSE06's gap, without excitons, local fields, phonons or spin–orbit coupling", "program": "dft", "known_error": "In our tests on 54 crystals with direct gaps over 1.2 eV, it missed the refractive index measured below the gap by 3% on average, while Abbe numbers were about a quarter too high, and absorption near the edge was often only half the measured."}, "notes": ["The chromate ion also absorbs light below this gap, by an excitation within the ion, so the gap is no edge of absorption. The onsets and the Abbe number are then too high, and the index too low.", "The onsets share the error of HSE06's gap. We have no test on chromates, and in our tests on 35 oxides of other early transition metals with wide gaps, HSE06 lay 1.0 eV above the measured edge of absorption on average.", "The remaining notes are on the crystal's structure and ground state.", "In a chromate or an alkali metal's vanadate, the gap in r²SCAN can be too wide, as four were by 15 to 23% in our tests."], "values": {"refractive_index_at_long_wavelengths": 1.98, "electronic_permittivity": 3.91, "refractive_index_at_589_nm": 2.07, "refractive_index_at_589_nm_by_polarisation": {"across c": 2.06, "along c": 2.07}, "birefringence_at_long_wavelengths": 0.021, "birefringence_at_589_nm": 0.013, "abbe_number": 15, "onset_of_direct_absorption_at_1_per_μm_eV": 3.92, "onset_above_band_gap_eV": 0.21, "onset_of_direct_absorption_at_10_per_μm_eV": 3.98, "direct_absorption_at_589_nm_per_μm": 0, "efficiency_of_an_ideal_solar_cell_0.5_μm_thick_by_direct_absorption_percent": 0.1}, "structure": {"cell": {"a": 5.55, "c": 7.266}, "sites": [["K", "1a", 0, 0, 0], ["Sc", "1b", 0, 0, 0.5], ["Cr", "2d", "1/3", "2/3", 0.2501], ["O", "2d", "1/3", "2/3", 0.0308], ["O", "6i", 0.1708, 0.8292, 0.324]], "relaxed_in": "r²SCAN", "starting_structure": "a calculated one from the Alexandria database"}, "ground_state": {"method": "r²SCAN", "program": "dft", "energy_above_hull_meV_per_atom": 0, "magnetic_order": "none"}, "notes_on_the_results": {"notes": ["Every transition is moved up by 1.06 eV, which makes the least direct gap 3.70 eV, as in HSE06. That is also its band gap.", "The transition across r²SCAN's least direct gap, at Γ, is forbidden or nearly so: its Kane energy 2|p|²/m is under 0.01 eV. The first transition at that point whose mean Kane energy is 1 eV or more lies 0.24 eV higher.", "The polarisations' onsets lie close together: their spread, from where one reaches 1 per μm to where all do, is 0.05 eV.", "Up to 11 eV, the mean ε₂, smoothed by 0.1 eV, has peaks of 7.7 at 4.5 eV, 5.7 at 6.1 eV, 4.7 at 7.7 eV and 3.7 at 9.4 eV."]}, "run_times": {"this_property": ["HSE06 single point with band energies (12 atoms, 4×4×4 k-mesh, bands at 2 k-points): 30 s on 16 vCPUs (Intel Xeon).", "r²SCAN single point with independent-particle optics (12 atoms, 100 k-points, 104 bands, k·p interpolation between the k-points): 66 s on 4 vCPUs (Intel Xeon).", "r²SCAN single point with independent-particle optics (12 atoms, 100 k-points, 1 k-point for the optics, 36 empty bands): 9 s on 4 vCPUs (AMD EPYC).", "Together these used 13 vCPU-minutes."]}}